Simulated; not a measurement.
{"what": "Decomposition of SiCl3F in the gas", "formula": "SiCl3F", "about": "The first step by which one uncharged molecule falls into two, in the gas, which competes with atomic layer deposition. Routes of several steps, chains of radicals, reactions between molecules and those on surfaces weren't searched, and any of them can be far faster. The molecule is a precursor, a co-reactant or a possible by-product of a cycle that deposits a conductor, and may never have been made. Formulas show which atoms are joined, and no multiple bonds.", "method": {"program": "Our DFT code, in Gaussian basis sets, with all electrons and scalar relativity (X2C), but for the values that are marked as in plane waves.", "search": "The learned potential OrbMol-v2 searched each species' shapes, conformers and spins. It also ranked the breaking of every bond outside a ring, and the usual eliminations, in which an atom or group moves through a ring of up to six to another that then leaves. It sought the saddles of up to six with low products. DFT followed the loss of each ligand from a metal, and what the potential found likeliest of the rest. Retro-ene steps, those that break two bonds of a ring, and most within one alkyl group weren't searched.", "structures": "The lowest few forms of each low spin, and the saddles, were relaxed in PBE0-D3(BJ), which also gave the harmonic vibrations. That used x2c-TZVPPall on C and H, and the energies' basis on other atoms.", "energies": "Single points on those structures, each with a search for lower electronic states, in x2c-TZVPPall (quadruple zeta from K on) with added diffuse functions, and with no counterpoise correction. Open shells are unrestricted, and so is a singlet where that lowers it. Each species has the spin that is lowest in ωB97M-V, which is the main method, and a saddle has the molecule's. ωB97M(2) is a double hybrid, which can fail badly for a partly filled d shell.", "CCSD(T)": "On restricted Hartree–Fock orbitals, in x2c-TZVPPall, plus MP2's change on going to x2c-QZVPPall with added diffuse functions. Hf to Hg instead have cc-pwCVTZ-PP and cc-pwCVQZ-PP, with core potentials. The valence is correlated, with any shells just under it. It isn't extrapolated to a complete basis.", "ωB97M-V in PySCF": "A repeat in a second code, PySCF, on the same structures, in def2-TZVPPD, which has core potentials beyond Kr and otherwise no relativity.", "plane_waves": "Four functionals that are used on metals' surfaces are shown for comparison, and enter no rate. They are PAW single points on the same structures and spins, with 10 Å or more between periodic images, and cutoffs centred on 510 or 570 eV. RPBE has no dispersion, and optB88-vdW is close kin to rev-vdW-DF2, so their agreement shows little.", "thermal_terms": "An ideal gas of rigid rotors with unscaled harmonic vibrations, in one conformer. The entropy of modes under about 100 cm⁻¹ is damped by Grimme's formula. All the methods share these terms, and the spin–orbit shift.", "charges_and_bond_orders": "Intrinsic charges come from our DFT code's own form of intrinsic atomic orbitals, and bond orders are Wiberg–Mayer indices in similar orbitals.", "rates": "A channel with a saddle has transition-state theory's rate, with no tunnelling. One without is a rough ceiling, as no path was calculated: the equilibrium constant, times the rate at which its products would rejoin at every collision of hard spheres 5 Å across. That ceiling and kT/h cap every channel. A barrier to rejoining, a change of spin or the need to line up can make the real rate lower by powers of ten. Each is then slowed to 100 Pa of N2 by Lindemann and Hinshelwood's formula, with strong collisions and harmonic states. They're forward rates alone, and an error of 10 kJ/mol changes one 8-fold at 300 °C. The shared entropies' error can be tenfold too, and isn't in the spread."}, "check_against_measurements": "On 36 measured main-group bond enthalpies (nearly all to H, halogens or alkyls, and none of them to Ga or In), ωB97M-V is off by a mean of 10 kJ/mol (3.1%), and passes the marks that were set beforehand. Against 5 measured rates of silanes' and aluminium alkyls' eliminations at high pressure, the rates were off by a mean factor of 18.1 in ωB97M-V, 19.8 in PBE0-D3(BJ) and 86.0 in r²SCAN-D4. As free-energy barriers, in ωB97M-V, 8 differences between them of over 0.2 eV (0.68 on average) were 29% off, and 100% had the right sign. So ωB97M-V missed our pass mark (tenfold, with differences under 50% off and 85% right in sign). No transition metal's rate was checked, nor the slowing at low pressure.", "searched": {"starts_of_the_molecule": 16, "channels_ranked_by_the_learned_potential": 4, "saddles_sought": 0, "saddles_that_it_found": 0}, "channels": [{"reaction": "SiCl3F → SiCl2F + Cl", "how": "a covalent bond breaks", "products_less_the_molecule": {"enthalpy_at_298_K_kJ_per_mol": {"ωB97M-V": 475.1, "PBE0-D3(BJ)": 456.5, "r²SCAN-D4": 455.9, "ωB97M(2)": 470.2, "CCSD(T)": 465.7, "ωB97M-V in PySCF": 475.7}, "agreement": "They agree on its sign, and span 20 kJ/mol, or 4% of ωB97M-V's.", "the_same_in_plane_waves": {"rev-vdW-DF2": 447.2, "r²SCAN+rVV10": 458.1, "optB88-vdW": 442.4, "RPBE": 419.4}, "spin–orbit_shift_within_those_kJ_per_mol (only degenerate radicals' and atoms' first-order lowering)": -3.7, "PBE0-D3(BJ)_entropy_at_298_K_and_1_bar_J_per_mol_K": 151}, "ceiling_on_the_forward_rate_at_300_°C": {"log10_per_s_in_100_Pa_of_N2": {"ωB97M-V": -26.5, "PBE0-D3(BJ)": -24.9, "r²SCAN-D4": -24.9, "ωB97M(2)": -26.1, "CCSD(T)": -25.7}, "in_ωB97M-V": {"at_high_pressure": {"log10_per_s": -25.6, "Arrhenius_energy_kJ_per_mol": 473, "log10_of_the_prefactor_per_s": 17.6}, "log10_of_the_share_of_10_Pa_of_this_reactant_that_this_step_alone_would_split_at_equilibrium": -15.7}}}], "these_channels_together": {"conditions": "10 Pa of the vapour in 100 Pa of N2. In ωB97M-V at 300 °C the fastest is SiCl3F → SiCl2F + Cl, which has only a ceiling. It's for single molecules, with no oligomer counted.", "fastest_of_them_at_300_°C": "the same in every method", "log10_of_the_ceiling_on_the_forward_rate_per_s": {"100 °C": {"ωB97M-V": -49.0, "PBE0-D3(BJ)": -46.5, "r²SCAN-D4": -46.4, "ωB97M(2)": -48.4, "CCSD(T)": -47.7}, "200 °C": {"ωB97M-V": -35.3, "PBE0-D3(BJ)": -33.3, "r²SCAN-D4": -33.3, "ωB97M(2)": -34.8, "CCSD(T)": -34.3}, "300 °C": {"ωB97M-V": -26.5, "PBE0-D3(BJ)": -24.9, "r²SCAN-D4": -24.9, "ωB97M(2)": -26.1, "CCSD(T)": -25.7}, "400 °C": {"ωB97M-V": -20.4, "PBE0-D3(BJ)": -19.1, "r²SCAN-D4": -19.1, "ωB97M(2)": -20.1, "CCSD(T)": -19.7}}, "spread_across_methods_in_powers_of_ten": {"100 °C": 2.6, "200 °C": 2.0, "300 °C": 1.6, "400 °C": 1.4}, "°C_at_which_the_ceiling_on_the_forward_rate_reaches_0.01_per_s": {"ωB97M-V": "over 800", "PBE0-D3(BJ)": "over 800", "r²SCAN-D4": "over 800", "ωB97M(2)": "over 800", "CCSD(T)": "over 800"}, "°C_at_which_SiCl3F → SiCl2F + Cl_alone_would_split_1%_of_10_Pa_of_its_reactant_at_equilibrium": {"ωB97M-V": "over 800", "PBE0-D3(BJ)": "over 800", "r²SCAN-D4": "over 800", "ωB97M(2)": "over 800", "CCSD(T)": "over 800"}}, "species": [{"species": "SiCl3F", "spin_in_ωB97M-V": "singlet", "in_PBE0-D3(BJ)": {"bond_lengths_Å": {"Si–F": [1.57], "Si–Cl": [2.01, 2.02]}, "dipole_moment_D": 0.56, "highest_filled_level_eV": -9.64, "orbital_gap_eV": 8.96, "zero_point_energy_kJ_per_mol": 22.6, "entropy_at_298_K_J_per_mol_K": 332, "atoms_Å": "F 0.000 0.000 0.000; Si 0.297 -0.545 -1.448; Cl -1.460 -0.866 -2.379; Cl 1.333 -2.264 -1.278; Cl 1.378 0.839 -2.435"}}, {"species": "Cl", "spin_in_ωB97M-V": "doublet"}, {"species": "SiCl2F", "spin_in_ωB97M-V": "doublet", "in_PBE0-D3(BJ)": {"bond_lengths_Å": {"Si–F": [1.59], "Si–Cl": [2.04]}, "atoms_Å": "F 0.000 0.000 0.000; Si -0.789 -0.604 -1.240; Cl -0.922 -2.622 -0.977; Cl -2.647 0.237 -1.272"}}], "relaxed_again_in_plane_waves": {"method": "From the same search, relaxed in rev-vdW-DF2 with the spin held, and with vibrations by finite differences. Its entropy is harmonic, at 1 bar, with softer modes raised to 50 cm⁻¹.", "species": [{"species": "SiCl3F", "in_rev-vdW-DF2": {"spin": "singlet", "entropy_at_298_K_J_per_mol_K": 334, "wavenumbers_cm⁻¹_(imaginary_as_negative)": "154 154 222 263 263 438 610 610 895"}}]}, "run_times": ["search over shapes, conformers and spins, with the learned potential OrbMol-v2, 2 runs (4 to 5 atoms): 15 to 16 s each on 4 vCPUs (AMD EPYC).", "rev-vdW-DF2 relaxations and vibrations in plane waves, in our DFT code (5 atoms): 335 s on 8 vCPUs (AMD EPYC).", "single points in four functionals in plane waves, in our DFT code, 4 runs (1 to 5 atoms): 59 to 276 s each on 8 vCPUs (AMD EPYC).", "PBE0-D3(BJ) relaxations and vibrations, in our DFT code, 3 runs (1 to 5 atoms): 5 to 86 s each on 4 vCPUs (AMD EPYC).", "single points in four functionals, with PBE0's charges and bond orders, in our DFT code, 3 runs (1 to 5 atoms): 4 to 34 s each on 4 vCPUs (AMD EPYC).", "survey of the ways to fall apart, with the learned potential OrbMol-v2 (5 atoms): 23 s on 4 vCPUs (AMD EPYC).", "CCSD(T) in a triple-zeta basis, and MP2 in a quadruple-zeta one, in our DFT code, 2 runs (4 to 5 atoms): 24 to 26 s each on 8 vCPUs (AMD EPYC, Intel Xeon).", "CCSD(T) in a triple-zeta basis, and MP2 in a quadruple-zeta one, in our DFT code (1 atoms): 3 s on 4 vCPUs (AMD EPYC)."]}